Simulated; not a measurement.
{"formula": "LaZn3As3", "space_group": "Pnma", "property": "point defect", "of": {"defect": "As on Zn's site", "site": ["Zn", "4c", 0.0511, 0.25, 0.7655]}, "method": {"name": "r²SCAN supercell at one k-point, searched from several starting structures in PBEsol, corrected for its size, and set against HSE06's band edges", "program": "VASP 6.6.1, with our DFT code for the band edges and the permittivity, and pydefect 0.10.1 for the correction"}, "notes": ["Charges from +3 to +1 were calculated, in a supercell of 84 atoms whose images lie 11.6 Å apart. There, at one mean-value k-point, away from Γ, VASP relaxed twelve defect structures with PBEsol, and then, with r²SCAN, the best at each charge that the defect held. A relaxation stops, often at its first step in the second functional, once it is predicted to gain under 4 meV more in the first or 8 meV in the second, and that gain is counted. One that runs out of steps may have up to 50 meV left. The size correction (after Kumagai and Oba) uses a static permittivity of 23 to 32 by axis, from our DFT code's perturbation theory with r²SCAN. That functional gives this crystal a direct gap of only 0.50 eV, so the permittivity is a rough one, from a coarse k-mesh that avoids the points of high symmetry. Of three sites it is on the one that is lowest at a charge of +3, by 0.20 and 0.32 eV in PBEsol. Its other charges were started only there, and on another site its levels may differ.", "Only the nearest neighbours are listed, so longer bonds may be left out."], "caution": "Some of these results are doubtful; see the notes after them.", "values": {"host_band_gap_eV": 0.44, "stable_charges": [1, 0], "further_charges_may_be_stable": true, "transition_levels": [{"charges": "+1/0", "above_valence_band_eV": 0.44, "below_conduction_band_eV": 0.01, "kind": "shallow donor"}], "formation_energy_with_fermi_level_at_valence_band_top_eV": {"+1": 1.29, "0": 1.73}, "formation_energy_with_fermi_level_in_mid_gap_eV": 1.51, "growth_for_these_energies": {"favours_the_defect": "most", "chemical_potentials_from_elements_at_0_K_eV": {"As": -0.16, "Zn": -0.34}, "in_equilibrium_with": ["solid LaAs from the Materials Project", "solid ZnAs₂ from the Materials Project"]}, "opposite_growth": {"chemical_potentials_from_elements_at_0_K_eV": {"As": -0.63, "Zn": -0.03}, "in_equilibrium_with": ["solid LaAs from the Materials Project", "solid LaZn₁₃ from the Materials Project"], "adds_to_formation_energy_eV": 0.78}}, "structure": {"cell": {"a": 12.613, "b": 4.1, "c": 11.563}, "sites": [["La", "4c", 0.1622, 0.25, 0.0602], ["Zn", "4c", 0.0511, 0.25, 0.7655], ["Zn", "4c", 0.2211, 0.25, 0.3485], ["Zn", "4c", 0.4339, 0.25, 0.9643], ["As", "4c", 0.138, 0.25, 0.5664], ["As", "4c", 0.3543, 0.25, 0.7634], ["As", "4c", 0.4139, 0.25, 0.382]], "relaxed_in": "r²SCAN", "starting_structure": "a measured one from the Crystallography Open Database"}, "ground_state": {"method": "r²SCAN", "program": "our DFT code", "energy_above_hull_meV_per_atom": 0, "magnetic_order": "none"}, "notes_on_the_results": {"notes": ["Aligned by the mean electrostatic potential, HSE06's valence-band top lies 0.08 eV below r²SCAN's, and its conduction-band bottom 0.02 eV above r²SCAN's, whose gap is 0.35 eV with the supercell's settings. Unless it is said below, a deep level stays put while those edges move, so its depth changes by that edge's shift.", "The level (+1/0) is shallow: no supercell had that charge, and a hydrogen-like model with a calculated band mass of 0.35 free-electron masses binds it by under 0.01 eV.", "At a charge of +1, it has 4 As at 2.51 to 2.72 Å and 1 Zn at 3.17 Å, where Zn had 4 As at 2.49 to 2.55 Å and 1 Zn at 3.04 Å.", "Much of the conduction-band bottom lies on La, whose 4f levels r²SCAN misplaces, so the defect's levels are less sure than usual. No run was made at a charge of 0, so a deeper state there isn't ruled out. No run was made at a negative charge, since the search stops where PBEsol shows no level of the defect's own for more electrons, so such a state isn't ruled out.", "Another form of this crystal is 3 meV per atom lower, so this one may be unstable to a distortion that this supercell can't hold.", "The remaining notes are on the crystal's structure and ground state.", "In r²SCAN, a gap as narrow as this crystal's is often half the real one, or less."], "on_the_method": {"known_error": "This sort of defect wasn't checked systematically, but donors' levels deeper than 0.1 eV were 0.4 eV from measured ones on average, and anion vacancies' 0.6 eV; formation energies were 0.5 eV off for Schottky and Frenkel pairs, nearly all in halides, and a like calculation of neutral oxygen vacancies was 0.8 eV off."}}, "run_times": {"this_property": ["Our DFT code, r²SCAN single point (28 atoms, 20 k-points): 16 s on 4 vCPUs (Intel Xeon 6975P-C).", "Our DFT code, HSE06 single point with band energies (28 atoms, 24 k-points, bands at 1 k-point): 7.1 min on 32 vCPUs (Intel Xeon).", "Our DFT code, r²SCAN single point with band energies (28 atoms, 32 k-points, bands at 4 k-points): 42 s on 4 vCPUs (Intel Xeon).", "Our DFT code, r²SCAN DFPT permittivity and Born charges with their ground state (28 atoms, 12 k-points): 12 min on 16 vCPUs (Intel Xeon).", "Our DFT code, r²SCAN DFPT Γ-point phonons with their ground state (28 atoms, 12 k-points): 39 min on 16 vCPUs (Intel Xeon).", "pydefect, finite-size charge corrections, 13 runs: 2 to 4 s each on 4 vCPUs, summing to 32 s.", "Its runs, timed or not, include those on the perfect crystal, and any on an element, but not those behind its hull of competing phases."]}}